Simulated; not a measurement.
{"formula": "ScTi5Zn6", "space_group": "C2/m", "property": "Bader charges", "method": {"name": "r²SCAN, with Bader's analysis of the density", "program": "our DFT code", "known_error": "In our tests on over 100 crystals, our DFT code's and VASP's mean charges of an element differed by 0.01 e in the median, and by about 0.3 e at most, in perchlorates, where our DFT code's match a calculation with all the electrons."}, "notes": ["Sites are numbered by element in the order of the structure's list, and are given only where an element's atoms differ by 0.05 e or more.", "A Bader charge is not an oxidation state: in a salt it's usually smaller, and in an alloy it also counts how the atoms share the space.", "Our own script averages the atoms' charges, and gives any maximum of the density on a bond between two like atoms of a non-metal or metalloid to those atoms.", "Electrons between the atoms, as in an electride, count as an atom's unless the density has a maximum there.", "The remaining notes are on the crystal's structure and ground state.", "r²SCAN can give a metal moments that are too large, or that the real one lacks, and can choose the wrong order."], "structure": {"cell": {"a": 14.316, "b": 6.024, "c": 4.633, "beta": 107.27}, "sites": [["Sc", "2a", 0, 0, 0], ["Ti", "2b", 0, 0.5, 0], ["Ti", "4i", 0.1675, 0, 0.6202], ["Ti", "4i", 0.331, 0, 0.3816], ["Zn", "4h", 0, 0.2599, 0.5], ["Zn", "8j", 0.1704, 0.2551, 0.1137]], "relaxed_in": "r²SCAN", "starting_structure": "a calculated one from the Alexandria database"}, "values": {"mean_charges_e": {"Sc": 1.42, "Ti": 1.05, "Zn": -1.11}, "charges_of_unlike_sites_e": {"Ti1": 1.02, "Ti2": 1.04, "Ti3": 1.08, "Zn1": -1.15, "Zn2": -1.09}, "mean_basin_volumes_Å3": {"Sc": 11.4, "Ti": 12.5, "Zn": 19.5}}, "ground_state": {"method": "r²SCAN", "program": "our DFT code", "energy_above_hull_meV_per_atom": 34, "magnetic_order": "antiferromagnetic"}, "notes_on_the_results": {"notes": ["The remaining notes are on the crystal's structure and ground state.", "The crystal's relaxation began in space group Immm with 12 atoms in the primitive cell, and didn't keep that symmetry."]}, "run_times": {"this_property": ["Our DFT code, r²SCAN single point with Bader charges (24 atoms, 240 k-points, spin-polarised): 88 s on 16 vCPUs (AMD EPYC)."]}}